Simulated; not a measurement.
{"formula": "Ca3Mg2Zn9", "space_group": "Immm", "property": "orbital make-up of the electronic states", "method": {"name": "r²SCAN, with Löwdin's projections of the states", "program": "our DFT code", "known_error": "In our tests on 61 crystals, our DFT code and VASP agreed within 0.05 eV on a centre and 1 point on a share nine times in ten, but another choice of orbitals often changes a share by 10 to 60% of itself, and typically moves a centre by 0.1 eV, or by 0.3 for an early metal's d and 0.7 for a metal's p."}, "notes": ["Our DFT code projects the states on free atoms' orbitals, made orthogonal by Löwdin's method, and our own script averages over energy, so counts and shares are approximate.", "A shell's centre is the mean energy of the middle 80% of its filled states, over all its element's atoms, and its marks are the means around their 10% and 90% points. Its count includes its share of the bonds, so a formally empty shell has one too.", "In our tests against measurement (in arXiv:1505.05245 and arXiv:2007.11150), r²SCAN put the d states of Zn and Cd 1.6 to 3.2 eV too high.", "Energies are from the Fermi level, and states are counted down to −17 eV. A shell may have gaps between its marks, so its centre is a mean and needn't be a level. Weight in a distant band can pull a mark far out, and the centre too.", "Densities of states are of both spins, and are converged to about 5%, except beside narrow peaks and in dips. Those at the Fermi level are averaged over about 0.1 eV, so beside a steep edge they take in its tail.", "The empty d shell of Ca is projected on for the shares, and not for the counts.", "The d shell of Ca is wide enough to take in part of the neighbours' states, so its weight at the Fermi level can be too high."], "caution": "Some of these results are doubtful; see the notes after them.", "structure": {"cell": {"a": 4.493, "b": 8.779, "c": 13.632}, "sites": [["Ca", "2a", 0, 0, 0], ["Ca", "4i", 0, 0, 0.2887], ["Mg", "4h", 0, 0.1869, 0.5], ["Zn", "2d", 0.5, 0, 0.5], ["Zn", "8l", 0, 0.2874, 0.1372], ["Zn", "8l", 0, 0.3544, 0.3315]], "relaxed_in": "r²SCAN", "starting_structure": "a calculated one from the Alexandria database"}, "values": {"filled_shells": {"Zn 3d": {"electrons_per_atom": 10.0, "centre_eV": -7.43, "lower_mark_eV": -7.8, "upper_mark_eV": -7.0}}, "states_at_the_fermi_level_per_eV_per_atom": 0.35, "mean_states_per_eV_per_atom_in_ranges_from_the_fermi_level": {"−1.5 to 0 eV": 0.4, "−0.3 to 0 eV": 0.39, "0 to 0.3 eV": 0.36, "0 to 1.5 eV": 0.36}, "shares_at_the_fermi_level_percent": {"Ca 3d": 33, "Zn 3d": 1, "the rest": 66}, "states_at_the_fermi_level_per_eV_per_atom_of_its_element": {"Ca 3d": 0.54, "Zn 3d": 0.005}}, "ground_state": {"method": "r²SCAN", "program": "our DFT code", "energy_above_hull_meV_per_atom": 6, "magnetic_order": "none"}, "notes_on_the_results": {"notes": ["Within 1.5 eV of the Fermi level the density of states, per eV and atom and averaged over about 0.1 eV, is highest (0.45) at −0.50 eV. Within 1.5 eV of the Fermi level it is lowest (0.30) at the upper end of that range.", "The rest of the states lies in shells that aren't named, such as most elements' outer s, or in no orbital, as between the atoms. At the Fermi level it is so large that the named shells are a poor description. Most metals' empty p shells aren't projected on, so their neighbours' counts and shares take in part of that weight."]}, "run_times": {"this_property": ["Our DFT code, r²SCAN single point with density of states, 2 runs (14 atoms, 9×9×9 k-mesh, 17×17×17 k-mesh for the density of states): 93 to 98 s each on 16 vCPUs (AMD EPYC).", "Of these, the runs added for the analysis of the shells (methods run: r²SCAN) used 26 vCPU-minutes.", "Of these, the runs added for the analysis of the Fermi level (methods run: r²SCAN) used 25 vCPU-minutes.", "A calculation may also rest on runs that weren't added for it."]}}